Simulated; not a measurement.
{"formula": "Y4O(NO3)(OH)9", "space_group": "P2_1", "property": "dielectric response", "method": {"name": "r²SCAN perturbation theory, at 0 K", "program": "dft"}, "notes": ["Harmonic stretches of bonds to H lie several per cent above the real ones.", "Any group that turns in the real crystal, and would add to the static permittivity, is held here in one orientation.", "The indices and the reflectance, at normal incidence, hold well below the gap and above the vibrations, and the polarisability is by Clausius and Mossotti's relation. A single permittivity is a mean over directions, and the single index and the reflectance follow from the mean electronic permittivity. The principal indices are listed lowest first, and the birefringence is their spread.", "Tensors have x along a and y in the plane of a and b, and a Born tensor is that of the atom at its site's listed position, with a row for each direction of the field. An element's sites are numbered in the structure's order.", "The listed frequencies are harmonic, at Γ and transverse, with each degenerate set given once. Stability away from Γ wasn't calculated.", "The static permittivity is for a cell that keeps its shape, so it leaves out any part from a piezoelectric strain.", "The remaining notes are on the crystal's structure and ground state.", "The gap in r²SCAN is typically 20 to 30% too narrow, by our tests."], "structure": {"cell": {"a": 3.623, "b": 16.411, "c": 9.362, "beta": 101.37}, "sites": [["N", "2a", 0.1955, 0.0006, 0.2542], ["H", "2a", 0.0199, 0.4784, 0.0657], ["H", "2a", 0.0708, 0.1593, 0.1454], ["H", "2a", 0.0871, 0.8501, 0.1667], ["H", "2a", 0.2945, 0.548, 0.5135], ["H", "2a", 0.3169, 0.3582, 0.5963], ["H", "2a", 0.2755, 0.9095, 0.5248], ["H", "2a", 0.36, 0.6868, 0.7045], ["H", "2a", 0.4786, 0.893, 0.9458], ["H", "2a", 0.6354, 0.0596, 0.0452], ["Y", "2a", 0.1325, 0.3297, 0.273], ["Y", "2a", 0.2069, 0.722, 0.4003], ["Y", "2a", 0.368, 0.0399, 0.7328], ["Y", "2a", 0.4704, 0.2272, 0.9466], ["O", "2a", 0.0502, 0.2135, 0.1034], ["O", "2a", 0.0224, 0.9624, 0.1449], ["O", "2a", 0.1202, 0.0733, 0.2736], ["O", "2a", 0.0811, 0.47, 0.1699], ["O", "2a", 0.0939, 0.791, 0.175], ["O", "2a", 0.2116, 0.5764, 0.422], ["O", "2a", 0.259, 0.3105, 0.5355], ["O", "2a", 0.3275, 0.7367, 0.6497], ["O", "2a", 0.3174, 0.9104, 0.6294], ["O", "2a", 0.351, 0.1753, 0.7194], ["O", "2a", 0.443, 0.9649, 0.3454], ["O", "2a", 0.4967, 0.0899, 0.964], ["O", "2a", 0.4547, 0.8399, 0.9019]], "relaxed_in": "r²SCAN", "starting_structure": "a calculated one from the Materials Project"}, "values": {"static_permittivity": 8.38, "electronic_permittivity": 2.92, "ionic_permittivity": 5.46, "refractive_index": 1.71, "principal_refractive_indices": [1.676, 1.721, 1.73], "birefringence": 0.054, "reflectance_below_the_gap": 0.069, "electronic_polarisability_Å3_per_formula_unit": 25.4, "static_permittivity_tensor": [[10.0, 0, 0.19], [0, 7.88, 0], [0.19, 0, 7.26]], "electronic_permittivity_tensor": [[2.87, 0, 0.09], [0, 2.96, 0], [0.09, 0, 2.93]], "born_charges_e": [{"site": "N", "mean": 2.06, "tensor": [[1.09, -0.52, 1.09], [-0.67, 2.63, 0.43], [1.47, 0.25, 2.45]]}, {"site": "H1", "mean": 0.47, "tensor": [[0.37, -0.01, 0.02], [-0.01, 0.36, -0.04], [-0.03, 0.02, 0.69]]}, {"site": "H2", "mean": 0.52, "tensor": [[0.34, -0.02, 0.02], [0.01, 0.76, -0.28], [-0.01, -0.19, 0.46]]}, {"site": "H3", "mean": 0.56, "tensor": [[0.28, 0.04, -0.02], [-0.03, 1.09, -0.02], [-0.01, 0.09, 0.3]]}, {"site": "H4", "mean": 0.49, "tensor": [[0.39, -0.16, 0.12], [-0.06, 0.38, -0.18], [0.1, -0.25, 0.69]]}, {"site": "H5", "mean": 0.45, "tensor": [[0.39, 0.13, 0.06], [0.11, 0.6, 0.09], [0.07, 0.12, 0.36]]}, {"site": "H6", "mean": 0.41, "tensor": [[0.38, 0, -0.02], [0.05, 0.43, -0.08], [-0.09, -0.06, 0.43]]}, {"site": "H7", "mean": 0.37, "tensor": [[0.41, 0.01, 0], [0, 0.33, 0.05], [0.01, 0.04, 0.39]]}, {"site": "H8", "mean": 0.37, "tensor": [[0.43, 0.02, 0.01], [0, 0.32, -0.09], [0.01, -0.07, 0.35]]}, {"site": "H9", "mean": 0.4, "tensor": [[0.46, -0.05, 0.05], [-0.05, 0.33, -0.1], [0.07, -0.13, 0.41]]}, {"site": "Y1", "mean": 3.61, "tensor": [[3.83, -0.04, 0.06], [0, 3.48, 0.06], [0, 0.01, 3.52]]}, {"site": "Y2", "mean": 3.51, "tensor": [[3.88, -0.09, -0.02], [0.01, 3.14, 0.39], [0.01, 0.41, 3.51]]}, {"site": "Y3", "mean": 3.43, "tensor": [[3.45, 0.08, 0.13], [0.01, 3.9, 0.1], [0.01, 0.03, 2.94]]}, {"site": "Y4", "mean": 3.44, "tensor": [[3.46, -0.07, 0.02], [-0.02, 3.21, 0.35], [-0.01, 0.43, 3.66]]}, {"site": "O1", "mean": -1.67, "tensor": [[-1.81, 0.03, -0.02], [0, -1.43, -0.09], [0, -0.17, -1.76]]}, {"site": "O2", "mean": -1.22, "tensor": [[-0.6, -0.11, -0.46], [-0.07, -1.31, -0.52], [-0.57, -0.56, -1.74]]}, {"site": "O3", "mean": -1.13, "tensor": [[-0.57, 0.31, -0.1], [0.37, -2.09, -0.09], [-0.18, 0.03, -0.74]]}, {"site": "O4", "mean": -1.62, "tensor": [[-1.84, 0.04, -0.04], [0.01, -1.76, -0.05], [0.01, -0.09, -1.26]]}, {"site": "O5", "mean": -1.65, "tensor": [[-1.71, -0.01, 0.02], [0, -1.59, 0.06], [0.01, -0.04, -1.65]]}, {"site": "O6", "mean": -1.58, "tensor": [[-1.7, 0.11, -0.08], [0.01, -1.58, -0.01], [-0.03, 0.02, -1.46]]}, {"site": "O7", "mean": -1.62, "tensor": [[-1.76, -0.07, -0.04], [-0.03, -1.47, 0.35], [-0.02, 0.34, -1.62]]}, {"site": "O8", "mean": -1.54, "tensor": [[-1.53, 0, 0.01], [0, -1.26, -0.28], [0, -0.32, -1.83]]}, {"site": "O9", "mean": -1.59, "tensor": [[-1.63, -0.01, -0.04], [-0.01, -1.94, -0.03], [0.03, -0.1, -1.21]]}, {"site": "O10", "mean": -2.24, "tensor": [[-2.38, -0.02, -0.02], [0.03, -2.24, 0.06], [-0.02, 0.07, -2.1]]}, {"site": "O11", "mean": -1.2, "tensor": [[-0.9, 0.33, -0.65], [0.44, -1.14, 0.45], [-0.83, 0.46, -1.57]]}, {"site": "O12", "mean": -1.48, "tensor": [[-1.09, 0.03, -0.08], [0, -1.77, -0.16], [0, -0.16, -1.56]]}, {"site": "O13", "mean": -1.55, "tensor": [[-1.62, -0.03, -0.01], [0, -1.39, 0.45], [0, 0.4, -1.64]]}], "infrared_active_frequencies_cm-1": [40, 45, 48, 57, 68, 71, 76, 81, 93, 95, 105, 107, 111, 112, 121, 121, 123, 127, 133, 133, 135, 140, 141, 148, 149, 160, 161, 175, 175, 181, 184, 190, 194, 223, 223, 239, 242, 253, 256, 261, 262, 264, 267, 267, 280, 281, 283, 284, 287, 290, 291, 295, 297, 301, 302, 308, 311, 311, 314, 316, 329, 334, 342, 357, 358, 363, 365, 370, 371, 372, 379, 380, 383, 391, 399, 402, 402, 405, 411, 413, 415, 419, 437, 439, 445, 446, 458, 468, 472, 479, 486, 509, 513, 514, 526, 539, 540, 553, 561, 562, 565, 650, 652, 676, 679, 688, 694, 703, 710, 712, 715, 727, 731, 731, 736, 745, 749, 765, 765, 772, 772, 779, 788, 798, 799, 820, 821, 832, 834, 844, 845, 855, 856, 868, 868, 1086, 1086, 1372, 1373, 1430, 1452, 3569, 3580, 3646, 3649, 3661, 3665, 3704, 3704, 3730, 3733, 3784, 3785, 3800, 3800, 3811, 3812, 3833, 3834], "permittivity_that_each_adds": [0.03, 0.0, 0.37, 0.0, 0.12, 0.05, 0.1, 0.0, 0.05, 0.0, 0.07, 0.07, 0.03, 0.03, 0.14, 0.0, 0.0, 0.04, 0.0, 0.06, 0.0, 0.11, 0.1, 0.0, 0.0, 0.01, 0.0, 0.06, 0.0, 0.01, 0.07, 0.0, 0.0, 0.0, 0.22, 0.0, 0.03, 0.02, 0.09, 0.05, 0.19, 0.03, 0.4, 0.03, 0.08, 0.08, 0.0, 0.2, 0.1, 0.0, 0.44, 0.03, 0.17, 0.07, 0.0, 0.06, 0.03, 0.02, 0.02, 0.06, 0.02, 0.0, 0.0, 0.0, 0.0, 0.02, 0.11, 0.0, 0.1, 0.0, 0.0, 0.07, 0.01, 0.01, 0.0, 0.0, 0.1, 0.0, 0.13, 0.06, 0.01, 0.09, 0.0, 0.03, 0.01, 0.02, 0.03, 0.0, 0.01, 0.12, 0.0, 0.01, 0.07, 0.02, 0.0, 0.01, 0.06, 0.02, 0.03, 0.0, 0.01, 0.0, 0.01, 0.02, 0.02, 0.02, 0.05, 0.01, 0.01, 0.0, 0.0, 0.0, 0.0, 0.0, 0.01, 0.0, 0.0, 0.0, 0.01, 0.0, 0.0, 0.0, 0.0, 0.0, 0.0, 0.0, 0.0, 0.0, 0.01, 0.0, 0.0, 0.0, 0.0, 0.0, 0.0, 0.0, 0.0, 0.04, 0.0, 0.03, 0.0, 0.01, 0.0, 0.0, 0.0, 0.0, 0.0, 0.0, 0.0, 0.0, 0.0, 0.0, 0.0, 0.0, 0.0, 0.0, 0.0, 0.0, 0.0], "other_optical_frequencies_cm-1": [], "highest_polar_longitudinal_frequency_cm-1": 3834}, "ground_state": {"method": "r²SCAN", "program": "dft", "energy_above_hull_meV_per_atom": 0, "magnetic_order": "none"}, "notes_on_the_results": {"notes": ["Of the 5.46 that the ions add to the mean permittivity, 0.44 comes from the vibration at 291 cm⁻¹ (kinetic energy 83% O and 13% Y). The lowest vibration that adds 0.1 or more is at 48 cm⁻¹ (71% O and 19% N), and adds 0.37. The polar vibrations' mean frequency, weighted by what each adds and taken over inverse squares, is 132 cm⁻¹. That leaves out those under 48 cm⁻¹, which together add only 0.03.", "The lowest optical vibration's kinetic energy is 54% Y and 41% O, and the highest one's 94% H."], "on_the_method": {"known_error": "In our tests against measurements, in r²SCAN, electronic permittivities of main-group and closed-shell compounds were typically 4% too high (65 crystals), and static ones under 20 were 4% off (85, mostly measured at room temperature), but no tested crystal was molecular or hydrogen-bonded."}}, "run_times": {"this_property": ["r²SCAN DFPT Γ-point phonons, permittivity and Born charges with their ground state (54 atoms, 20 k-points, further k-points of its own for the field's response): 13 min on 16 vCPUs (Intel Xeon)."]}}